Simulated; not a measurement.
{"step": "MoOI2* → MoI2* + O*", "face": "hexagonal MoSi₂(10-11)", "about": "Part of a network of reactions for the thermal atomic layer deposition of MoSi2 on itself. The slab was cut from the crystal at rev-vdW-DF2's lattice (a = 4.612, c = 6.600 Å), and is 6.8 Å thick, with its lowest 45% of atoms held and Si outermost. In rev-vdW-DF2 it had the lowest surface energy, by only 0.7%, of 24 endings of 6 low-index faces that aren't polar, each in its smallest cell, at chemical potentials midway between those of the film's equilibria with its two neighbouring solids. In rev-vdW-DF2's tests of this slab with Cl, CO and an adatom, a finer k-mesh than the energies' moved an energy of adsorption by up to 0.02 eV (1.5%), a wider cell (where the site was the same) by 0.02 eV (1.3%), and more held layers by 0.03 eV (2.0%), where the percentages are of those energies' mean size. The solid MoSi2 of a cycle's reactions is the usual form, against which this one's static energy is +0.028 eV an atom in rev-vdW-DF2. The film is taken to be this form of the crystal, though it may grow in another, or be amorphous.", "method": "Plane-wave PAW DFT in our DFT code. rev-vdW-DF2 made the structures and vibrations, from starts that learned potentials proposed, and r²SCAN+rVV10, optB88-vdW and RPBE are single points on those structures. optB88-vdW is close kin to rev-vdW-DF2, so their agreement shows little, and RPBE has no dispersion, so it binds large fragments too weakly. A star marks what is adsorbed. Each fragment is alone in its cell on a clean face, where a film that grows is crowded and rough. Energies are electronic, with no zero-point energy unless they say so. The slab is Mo18Si42, with its lowest 27 atoms held, in a cell of 1.07 nm² by 22.5 Å, with a dipole correction. Its k-mesh is 2×2 shifted for structures and 3×3 for energies, which are extrapolated from a Gaussian smearing of 0.2 eV. Each energy had a search for lower electronic states. rev-vdW-DF2's also tested for a magnet, and the other methods have spin only where it found one. Wavenumbers are with the slab held still, so by the reduced mass the stretch of a bond to one of its atoms is too low, by up to about half where that atom is much the lighter. Reactants and products are each at their lowest found, and apart, from runs that aren't among those timed here. Atoms count as bonded within 1.22 times the sum of their covalent radii plus 0.1 Å, and hollows of different stacking aren't told apart.", "search": "The learned potential PET-MAD began 18 scans and 40 guesses with the bonds half made, and refined the lowest, which it also tried at 24 other places. Another learned potential climbed from 32 copies of the lowest tops. DFT tried 2 of the lowest paths, and a lower one may exist. Moves between sites and conformers are taken to be faster than the step. One calculator jumped between all these structures, which is the likely cause of any warning on its trajectory's energy.", "known_errors": ["Against 15 barriers of small molecules on Ru, Rh, Ir and NiAl, derived from measurements (three are those of functionals that match molecular beams, one of them RPBE), the mean absolute error was 0.41 eV (46% of the mean size) in rev-vdW-DF2, 0.50 (55%) in r²SCAN+rVV10, 0.35 (39%) in optB88-vdW and 0.16 (18%) in RPBE. On average rev-vdW-DF2 put the 7 from the gas 0.56 eV (77%) too low, the 5 splittings on the surface 0.29 eV (31%) too low and the 3 recombinations 0.28 eV (22%) too high. In rev-vdW-DF2, 29 differences between them of over 0.2 eV (0.87 on average) were 58% off, and 86% had the right sign. So rev-vdW-DF2 missed our pass mark (0.2 eV and 25%, with differences under 50% off and 85% right in sign). RPBE met it. Trends between faces are barely tested. No measured case had a halogen, a precursor or a large ligand, or was on Mo or a silicide.", "In all 26 whole reactions that were checked against tabulated enthalpies (of metal halides, carbonyls and RuO₄), all four methods put the way from the gaseous precursor to the film too far uphill, by a mean 1.6 to 1.9 eV a molecule (47% to 57% of the mean size). Their spread doesn't show this error, and how it's shared among the steps is unknown.", "A random 162 steps were searched again on PET-MAD alone, about three times as hard and from another seed. In rev-vdW-DF2 its top was over 0.1 eV lower (about 14% of a typical barrier) in 24, and that much higher in 11. Only 10 of the lower ones were converged saddles that lead to the products, and those were at most 0.5 eV lower.", "As a test of the program alone, VASP made r²SCAN+rVV10 single points on the same structures for 1099 steps of smaller fragments without spin. Its barriers differed from our DFT code's by a mean 0.004 eV (0.6% of their mean size), and by at most 0.03."], "outcome": "The top is a saddle that was converged on DFT's forces, with a negative curvature along its mode. DFT relaxations from its two sides gave the structures before and after it. Those could stop at 0.05 eV/Å, so either may be a shelf and no true minimum.", "top_above_the_reactants_eV": {"rev-vdW-DF2": 0.9, "r²SCAN+rVV10": 0.84, "optB88-vdW": 1.01, "RPBE": 0.7, "range": "0.31 eV, 36% of their mean size (0.17 eV without RPBE)"}, "reaction_energy_eV": {"rev-vdW-DF2": 0.31, "r²SCAN+rVV10": 0.08, "optB88-vdW": 0.39, "RPBE": -0.01, "range": "0.40 eV, 203% of their mean size (0.31 eV without RPBE)", "signs": "too near zero to tell"}, "rates": {"about": "By transition-state theory, at kT/h over the highest in free energy of the top and the two sides, with no tunnelling, diffusion or count of equivalent paths. Where two fragments meet, a constant is per site, and is to be multiplied by both coverages. The adsorbate's atoms vibrate harmonically on a rigid slab, with imaginary modes and those under 50 cm⁻¹ raised to that, which understates the entropy of what is loosely bound.", "°C": [200, 300, 400], "forward": {"rev-vdW-DF2_zero_point_change_to_the_top_eV": -0.02, "rev-vdW-DF2_prefactor_over_the_top_at_300_°C_per_s": "6.6e+12", "log10_rate_constant_per_s": {"rev-vdW-DF2": [3.4, 5.1, 6.2], "r²SCAN+rVV10": [4.1, 5.6, 6.7], "optB88-vdW": [2.3, 4.2, 5.5], "RPBE": [5.6, 6.9, 7.8], "range": [3.3, 2.7, 2.3], "range_without_RPBE": [1.8, 1.4, 1.2]}}, "backward": {"rev-vdW-DF2_zero_point_change_to_the_top_eV": -0.02, "rev-vdW-DF2_prefactor_over_the_top_at_300_°C_per_s": "5.6e+12", "log10_rate_constant_per_s": {"rev-vdW-DF2": [6.6, 7.7, 8.5], "r²SCAN+rVV10": [4.9, 6.3, 7.3], "optB88-vdW": [6.4, 7.5, 8.3], "RPBE": [5.4, 6.7, 7.7], "range": [1.7, 1.4, 1.2], "range_without_RPBE": [1.7, 1.4, 1.2]}}}, "in_rev-vdW-DF2": {"apart": {"MoOI2*": "Mo to 2 Mo and 3 Si; I to 1 Si; O to 1 Mo and 1 Si", "MoI2*": "Mo to 1 Mo and 4 Si; I to 1 Si", "O*": "O to 2 Si"}, "along_the_path": {"before": {"eV_against_the_top_on_the_structures_mesh": -0.15, "parting_Mo1–O4_Å": 2.01, "bonded": "Mo to 1 Mo and 4 Si; I to 2 Si; O to 1 Si"}, "top": {"eV_against_the_top_on_the_structures_mesh": 0.0, "parting_Mo1–O4_Å": 2.21, "bonded": "Mo to 1 Mo and 4 Si; I to 2 Si; O to 2 Si"}, "after": {"eV_against_the_top_on_the_structures_mesh": -0.31, "parting_Mo1–O4_Å": 3.46, "bonded": "Mo to 1 Mo and 4 Si; O to 2 Si"}}, "at_the_top": {"bonds_to_the_slab_Å": {"Mo1–Si(s)": [2.47, 2.48, 2.5, 2.54], "Mo1–Mo(s)": [3.19], "I3–Si(s)": [2.81, 3.13], "O4–Si(s)": [1.67, 2.25]}, "own_bonds_Å": {"Mo1–I2": 2.68, "Mo1–I3": 2.99, "Mo1–O4": 2.21}, "bader_charge_e": -1.41, "bader_charges_e": {"Mo1": 0.63, "I2": -0.35, "I3": -0.3, "O4": -1.38}, "work_function_eV": {"clean": 5.07, "with_it": 5.27}, "d_band_centre_of_the_bonded_atoms_when_clean_eV": -0.28, "largest_move_of_a_slab_atom_Å": 0.33, "wavenumbers_cm-1": "62i 28 34 38 62 91 118 188 197 245 294 654", "structure_Å": "Mo1 0.00 0.00 1.01; I2 -0.72 2.10 2.52; I3 2.63 -0.41 2.38; O4 -0.26 -2.18 1.22; Mo(s) -0.03 1.57 -1.77; Si(s) 0.98 -0.79 -1.12; Si(s) -2.10 0.35 -0.38; Si(s) 1.77 1.41 -0.02; Si(s) -1.11 -1.90 -0.19; Si(s) 4.07 -0.56 -0.02; Si(s) 0.87 -3.69 -0.01"}}, "run_times": ["a search for a fragment's poses with the learned potential PET-MAD (64 atoms): 362 s on 16 vCPUs (AMD EPYC).", "a search for a step's saddles with the learned potential PET-MAD (64 atoms): 766 s on 16 vCPUs (AMD EPYC).", "rev-vdW-DF2 search for a saddle and its ends in our DFT code, with the learned potential PET-MAD choosing the steps, 2 runs (64 atoms): 317 to 425 s each on 16 vCPUs (AMD EPYC, Intel Xeon).", "rev-vdW-DF2 relaxation of a slab in our DFT code (60 atoms): 35 s on 16 vCPUs (Intel Xeon).", "rev-vdW-DF2 single point on a slab in our DFT code, with a search for lower electronic states, 3 runs (60 to 64 atoms): 17 to 326 s each on 16 vCPUs (AMD EPYC, Intel Xeon).", "r²SCAN+rVV10 single point on a slab in our DFT code, with a search for lower electronic states, 2 runs (60 to 64 atoms): 61 to 65 s each on 16 vCPUs (AMD EPYC).", "optB88-vdW single point on a slab in our DFT code, with a search for lower electronic states, 2 runs (60 to 64 atoms): 36 to 101 s each on 16 vCPUs (AMD EPYC, Intel Xeon).", "RPBE single point on a slab in our DFT code, with a search for lower electronic states, 2 runs (60 to 64 atoms): 34 to 69 s each on 16 vCPUs (Intel Xeon).", "searches for saddles and their ends with a learned potential, and not DFT (64 atoms): 23 s on one shared H100.", "rev-vdW-DF2 force constants of an adsorbate by finite differences in our DFT code (64 atoms): 264 s on 16 vCPUs (Intel Xeon)."]}